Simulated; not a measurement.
{"formula": "La2Zr2O7", "space_group": "Cmc2_1", "property": "surface energy and band edges", "of": {"face": "(0 4 1)", "terminations": ["La, with O at 0.15 Å and O at 0.43 Å beneath it as cut", "La, with LaO at 0.13 Å beneath it as cut"]}, "method": {"name": "r²SCAN on a slab", "program": "dft"}, "notes": ["Those differ slightly, which adds to the error of any difference between the runs, and can by itself fail a check.", "The cut breaks 16.3 La–O (2.52 to 3.28 Å) and 4.1 Zr–O (2.12 to 2.21 Å) bonds per nm², for the two new faces together.", "The slab's two sides differ, so its energy and stress are their means, and any pair of numbers is in the order of the terminations.", "The slab is bare and stoichiometric. A learned potential (PET-OMat) chose its cut.", "The remaining notes are on the crystal's structure and ground state.", "The gap in r²SCAN is typically 20 to 30% too narrow, by our tests."], "caution": "Some of these results are doubtful; see the notes after them.", "values": {"mean_surface_energy_J_per_m2": null, "ionisation_energy_eV": null, "electron_affinity_eV": null}, "structure": {"cell": {"a": 4.087, "b": 27.558, "c": 5.79}, "sites": [["La", "4a", 0, 0.0566, 0], ["La", "4a", 0, 0.2161, 0.4416], ["Zr", "4a", 0, 0.3423, 0.4534], ["Zr", "4a", 0, 0.4461, 0.9679], ["O", "4a", 0, 0.0415, 0.4389], ["O", "4a", 0, 0.1483, 0.9399], ["O", "4a", 0, 0.2849, 0.6849], ["O", "4a", 0, 0.2898, 0.195], ["O", "4a", 0, 0.3901, 0.7405], ["O", "4a", 0, 0.4114, 0.2746], ["O", "4a", 0, 0.4861, 0.6374]], "relaxed_in": "r²SCAN", "starting_structure": "a guess, made by putting other elements into another crystal's structure, and relaxing or resizing it with learned potentials", "slab": {"atoms": 110, "thickness_A": 22.2, "surface_cell": {"a": 4.09, "b": 18.11, "gamma": 96.5}}}, "ground_state": {"method": "r²SCAN", "program": "dft", "energy_above_hull_meV_per_atom": 70, "magnetic_order": "none"}, "notes_on_the_results": {"notes": ["As cut, the slab has an electric field inside, from a polar cut or from charge that passes between its sides, and it wasn't relaxed. Another termination of this face needn't have one. Such a field tilts a slab's levels, and makes its energy depend on its thickness. So its figures are unreliable, and none is given as a value.", "The remaining notes are on the crystal's structure and ground state.", "The crystal lies 70 meV per atom above another structure of this formula, a measured one (COD 2002248) in space group Fd-3m."], "on_the_method": {"known_error": "None applies, since it gives no value."}}, "run_times": {"this_property": ["The learned potential PET-OMat, first guess at the structure, which DFT may not use (22 atoms): 10 s on 4 vCPUs (AMD EPYC).", "The learned potential PET-OMat, screening and relaxations of candidate slabs, 6 runs: from 12 s (at most 128 atoms) to 11 min (at most 128 atoms, 12 faces) on 16 vCPUs, summing to 22 min.", "r²SCAN relaxation in a fixed cell (22 atoms, 12 k-points, cell with vacuum, 9 steps): 44 s on 4 vCPUs (AMD EPYC).", "r²SCAN relaxation in a fixed cell, 3 runs (cell with vacuum): from 30 s (44 atoms, 12 k-points, 7 steps) to 5.5 min (198 atoms, 3 k-points, 9 steps) on 16 vCPUs (AMD EPYC), summing to 8.9 min.", "r²SCAN single point, 5 runs (22 atoms): from 18 s (9 k-points, cell with vacuum) to 42 s (60 k-points) on 4 vCPUs (AMD EPYC), summing to 2.5 min.", "r²SCAN single point, 5 runs: from 21 s (44 atoms, 20 k-points, cell with vacuum) to 11 min (110 atoms, 42 k-points, cell with vacuum) on 16 vCPUs (AMD EPYC), summing to 17 min.", "r²SCAN single point with band energies (44 atoms, 20 k-points, bands at 33 k-points, cell with vacuum): 52 s on 16 vCPUs (AMD EPYC).", "r²SCAN single point with band energies (22 atoms, 36 k-points, bands at 1 k-point): 15 s on 4 vCPUs (AMD EPYC).", "HSE06 single point (22 atoms, 36 k-points): 23 s on 16 vCPUs (AMD EPYC).", "HSE06 single point (22 atoms, 9 k-points, cell with vacuum): 2.1 min on 16 vCPUs (AMD EPYC).", "r²SCAN single point, 5 runs: from 37 s (132 atoms, 3 k-points, cell with vacuum) to 4.1 min (66 atoms, 56 k-points, cell with vacuum) on 16 vCPUs (AMD EPYC), summing to 9.8 min.", "r²SCAN single point (22 atoms, 50 k-points): 32 s on 4 vCPUs (AMD EPYC).", "r²SCAN single point with band energies (198 atoms, 4 k-points, bands at 13 k-points, cell with vacuum): 7.6 min on 16 vCPUs (AMD EPYC).", "HSE06 single point (132 atoms, 3 k-points, cell with vacuum): 6.5 min on 16 vCPUs (AMD EPYC).", "Together these used 20 vCPU-hours.", "These runs were for 4 cuts of its faces together."]}}